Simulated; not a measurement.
{"property": "adsorption energy beyond DFT", "adsorbate": "SiCl4", "adsorbate_name": "silicon tetrachloride", "adsorbate_formula": "Cl4Si", "surface": "bare rutile SnO₂(110)", "series": ["Adsorption of the chlorosilanes on bare rutile SnO₂(110), changing the number of Cl", "Adsorption of the methylchlorosilanes on bare rutile SnO₂(110), changing the number of Cl", "Adsorption of the compounds SiX4 on bare rutile SnO₂(110), changing the ligands", "Adsorption of the compounds MCl4 on bare rutile SnO₂(110), changing the central atom M", "Adsorption of SiCl4 on bare oxides, changing the oxide", "Adsorption of SiCl4 on the bare (110) faces of rutile oxides, changing the metal", "Adsorption of SiCl4 on rutile SnO₂(110), changing how the surface is ended"], "definition": "The energy of the slab with one adsorbate, less those of the relaxed clean slab and the free adsorbate, so that a negative one means binding. It has no zero-point, thermal or spin–orbit term.", "slab": "The slab was cut from the bulk crystal, with 4 trilayers, of which the lowest 2 are held. Its back is bare and relaxed. Its cell has 96 O and 48 Sn, and one adsorbate on one side, which is 0.78 per nm².", "structures": "A value beyond DFT is from single points on r²SCAN+rVV10's lattice and structures, and not at its own minimum. The structure with the adsorbate is the lowest found in which it stays whole, from poses that learned potentials proposed. Its Cl is near enough to the surface's Sn for a long or partial bond.", "methods": {"RPA": "Exact exchange and the RPA's correlation on PBEsol's orbitals, with PAW, cutoffs of 570 eV for the orbitals and 200 eV for the response, and the DFT code's own corrections for that cutoff and for the mesh. It takes the whole slab, without spin, in a cell 28 Å high, with the Γ point, and the free adsorbate in a box. rSE adds renormalised single excitations.", "the functionals": "Plane-wave PAW DFT, with a dipole correction and Gaussian smearing of 0.01 eV, extrapolated to none. r²SCAN+rVV10 relaxed the slabs at a cutoff of 570 eV with the Γ point. rev-vdW-DF2, RPBE-D3, HSE06-D3 and ωB97M-V are self-consistent single points on those structures, at 510 eV (570 for ωB97M-V). D3 is the dftd3 library's, with zero damping for RPBE and Becke–Johnson damping for HSE06. The free adsorbate is in a box, at Γ. The DFT code's cutoffs are the middle of a smooth edge, and its single points have its search for lower electronic states. The slab's runs have no spin, and that with the adsorbate was tested for a magnetic state."}, "known_errors": {"beyond DFT": "This sort of face and adsorbate is unchecked against measurements. Against 25 measured energies of small molecules on bare MgO, TiO₂ and ZnO, RPA+rSE erred by 0.15 eV (24%) on average, nearly all by binding too strongly, which met our marks; RPA erred by 0.09 eV (15%) on average, which met our marks; r²SCAN+rVV10 erred by 0.12 eV (20%) in the same cases. In 76 adsorptions on covalent faces, mostly weak ones (with a median of 0.4 eV), correcting a cluster to CCSD(T) moved RPA+rSE by 0.03 eV (6%) on average, and the RPA alone lay 0.09 eV (17%) from the result. In tests of convergence alone, a finer mesh or a higher response cutoff moved the RPA by 0.01 eV (1%) on average.", "the functionals": "Against 25 measured energies of small molecules on bare MgO, TiO₂ and ZnO, r²SCAN+rVV10 passed our check. It missed them by 0.12 eV on average (20% of their mean), always binding too strongly, and changes between like cases by 0.08 eV (23%). The other methods' errors in the energies were 9% in rev-vdW-DF2, 17% in RPBE-D3, 24% in HSE06-D3 and 19% in ωB97M-V. None of those adsorbates had Cl or Si, so this case counts as unchecked. In 76 adsorptions of molecules on silicon and, less often, its oxide and nitride, mostly weak ones, the mean differences from our values corrected to CCSD(T) were 8% (0.05 eV) for r²SCAN+rVV10, 10% for rev-vdW-DF2, 12% for ωB97M-V, 15% for RPBE-D3 and 17% for HSE06-D3. In 70 random cases, two searches that were at least as thorough as this one differed by over 0.05 eV in five (by up to 1.2 eV, or about 50%), and in a sixth only one of them found a minimum with the molecule whole. So a lower structure is missed in a few per cent or more. In 25 cases, 1.3 to 2 times the area moved the energy by 0.02 eV on average (1%), and 0.19 at most. In 27 cases on nine crystalline faces, a slab half as thick again moved it by 0.01 eV on average (1%) and 0.08 at most, but on rutile TiO₂(110) the thickness moved it by up to 0.3 eV (12%)."}, "notes": ["Binding on this face changes with the number of layers. On the bare slab, split water is bound about 0.1 eV (6%) more weakly than with five or six.", "In r²SCAN+rVV10 the search also met a lower product of a reaction, so the whole adsorbate is at best metastable."], "adsorption_energy_eV": {"RPA+rSE": -0.8, "RPA": -0.69, "r²SCAN+rVV10": -0.92, "rev-vdW-DF2": -0.7, "RPBE-D3": -0.58, "HSE06-D3": -1.03, "ωB97M-V": -1.01}, "agreement": "All the methods agree on the sign.", "parts_of_RPA+rSE_eV": {"without_correlation": 0.28, "RPA_correlation": -0.97, "single_excitations": -0.11}, "structure": {"about": "In Å, from the slab's nearest atom, with z along the outward normal.", "cell_ang": [[11.709, 0.0, 0.0], [4.018, 10.997, 0.0], [0.0, 0.0, 34.0]], "adsorbate": ["Si 1.07 1.26 3.93", "Cl 1.64 0.45 5.67", "Cl 0.05 -0.19 2.90", "Cl -0.05 2.88 4.18", "Cl 2.80 1.71 2.90"], "nearest_atoms_of_the_slab": ["Sn 0.00 0.00 0.00", "Sn 2.62 1.83 0.00", "O 0.70 4.58 1.53", "O -1.92 2.74 1.53", "O 4.66 1.73 0.24", "O -0.61 -1.95 0.24", "O 2.03 -0.12 0.18", "O -2.04 0.10 0.24", "O 3.23 3.78 0.24", "O 4.53 -0.90 1.53", "O 1.92 -2.73 1.53", "O 0.60 1.94 0.25"]}, "run_times": ["the RPA on PBEsol's orbitals, in the DFT code, 2 runs (144 to 149 atoms): 92 to 100 s each on one H200.", "the RPA on PBEsol's orbitals, for the free adsorbate, in the DFT code (5 atoms): 21 s on one H100."]}